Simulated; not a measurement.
{"formula": "ZrTaAl", "space_group": "Imma", "property": "orbital make-up of the electronic states", "method": {"name": "r²SCAN, with Löwdin's projections of the states", "program": "our DFT code", "known_error": "In our tests on 61 crystals, our DFT code and VASP agreed within 0.05 eV on a centre and 1 point on a share nine times in ten, but another choice of orbitals often changes a share by 10 to 60% of itself, and typically moves a centre by 0.1 eV, or by 0.3 for an early metal's d and 0.7 for a metal's p."}, "notes": ["Our DFT code projects the states on free atoms' orbitals, made orthogonal by Löwdin's method, and our own script averages over energy, so counts and shares are approximate.", "A shell's centre is the mean energy of the middle 80% of its filled states, over all its element's atoms, and its marks are the means around their 10% and 90% points. Its count includes its share of the bonds, so a formally empty shell has one too.", "Energies are from the Fermi level, and states are counted down to −17 eV. A shell may have gaps between its marks, so its centre is a mean and needn't be a level. Weight in a distant band can pull a mark far out, and the centre too.", "Densities of states are of both spins, and are converged to about 5%, except beside narrow peaks and in dips. Those at the Fermi level are averaged over about 0.1 eV, so beside a steep edge they take in its tail.", "The rest of the states lies in shells that aren't named, such as most elements' outer s, or in no orbital, as between the atoms. Most metals' empty p shells aren't projected on, so their neighbours' counts and shares take in part of that weight.", "These states are calculated without spin–orbit coupling, which would split Ta 5d."], "values": {"filled_shells": {"Zr 4d": {"electrons_per_atom": 2.9, "centre_eV": -1.47, "lower_mark_eV": -3.9, "upper_mark_eV": -0.2}, "Ta 5d": {"electrons_per_atom": 4.2, "centre_eV": -1.76, "lower_mark_eV": -3.9, "upper_mark_eV": -0.5}, "Al 3p": {"electrons_per_atom": 2.4, "centre_eV": -2.68, "lower_mark_eV": -5.7, "upper_mark_eV": -0.8}}, "states_at_the_fermi_level_per_eV_per_atom": 0.93, "mean_states_per_eV_per_atom_in_ranges_from_the_fermi_level": {"−1.5 to 0 eV": 1.09, "−0.3 to 0 eV": 0.85, "0 to 0.3 eV": 0.81, "0 to 1.5 eV": 0.67}, "shares_at_the_fermi_level_percent": {"Zr 4d": 51, "Ta 5d": 33, "Al 3p": 6, "the rest": 10}, "states_at_the_fermi_level_per_eV_per_atom_of_its_element": {"Zr 4d": 1.43, "Ta 5d": 0.91, "Al 3p": 0.17}}, "structure": {"cell": {"a": 5.323, "b": 5.45, "c": 7.933}, "sites": [["Zr", "4e", 0, 0.25, 0.617], ["Ta", "4c", 0.25, 0.25, 0.25], ["Al", "4a", 0, 0, 0]], "relaxed_in": "r²SCAN", "starting_structure": "a calculated one from the Alexandria database"}, "ground_state": {"method": "r²SCAN", "program": "our DFT code", "energy_above_hull_meV_per_atom": 80, "magnetic_order": "none"}, "notes_on_the_results": {"notes": ["Within 1.5 eV of the Fermi level the density of states, per eV and atom and averaged over about 0.1 eV, is highest (1.32) at −0.95 eV. It stays above half of that from −1.73 to −0.38 eV, which reaches beyond those 1.5 eV. Within 1.5 eV of the Fermi level it is lowest (0.56) at +0.80 eV."]}, "run_times": {"this_property": ["Our DFT code, r²SCAN single point with density of states (6 atoms, 9×9×9 k-mesh, 17×17×17 k-mesh for the density of states): 20 s on 16 vCPUs (AMD EPYC)."]}}